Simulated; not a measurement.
{"material": "P-3m1 SiTe₂(0001) on P6₃/mmc Ta₄AlC₃(0001)", "family": "joints between two conductors", "design": {"substrate": "Ta4AlC3", "film": "SiTe2", "fit": 1}, "method": "One abrupt interface between two stoichiometric slabs in vacuum, at 0 K, with the film strained to the substrate. Indices are on the axes of each space group's standard setting. Each crystal was relaxed beforehand in r²SCAN+rVV10 in VASP. The learned potential PET-MAD ranked its faces and endings, and with D3 chose the arrangement, and but for magnetic metals and some other magnets set the film's thinning and inner displacements and each slab's far face, which DFT holds as they are. r²SCAN+rVV10 in our DFT code (PAW, 480 eV, dipole correction) relaxed up to 6 Å on each side of the interface, and the same atoms of each slab alone, for up to three pairs of endings. The values are those of the pair with the highest work of separation less the cost of its two cuts, which is the potential's less what the bare slabs gain in DFT.", "check_against_measurements": {"summary": "The works were compared with published values for 30 pairs. The 6 pairs of solid elements, whose values rest on estimated surface energies, were 0.27 J/m² off (root mean square), but the 24 of a metal on a carbide, nitride or boride, mostly measured as liquid drops and then raised by 28% (the median by which the solid metals' calculated surface energies exceed their liquids' measured surface tensions), were 1.3 J/m² too high on average, and their differences hardly beat predicting none (1.15 against 1.26 J/m²). The work functions of 41 faces, nearly all of elements, were 0.31 eV off, and 0.11 eV too low on average. Works between other compounds, and the distance, are unchecked. About a fifth of the library was added after this comparison: most of its magnets, ordered alloys and semimetals, every crystal of over 24 atoms, and those with Pr, Nd or a noble gas.", "properties": {"work of separation": {"bar": "missed, with an error in a change of 1.18 J/m², against a bar of 0.45 and 1.44 for predicting no change", "least_change_taken_as_resolved": "1.45 J/m²"}, "contact potential": {"bar": "missed, with an error in a change of 0.41 eV, against a bar of 0.30 and 0.82 for predicting no change", "least_change_taken_as_resolved": "0.45 eV"}}}, "warnings": ["Nothing tests how far the two crystals would react in time, or whether this interface could be grown. Other faces, endings or oxygen contents can give very different values."], "substrate": {"formula": "Ta4AlC3", "space_group": "P6_3/mmc", "lattice_lengths_A": [3.118, 3.118, 24.13], "face": "(0001)", "cells_in_the_ending": 1, "outer_planes_before_relaxing": "Ta, C at 1.2 Å, Ta at 2.5 Å", "on_the_relaxed_bare_face": "each element's outermost atom lies at a depth of 0.0 Å for Ta, 1.2 Å for C and 9.8 Å for Al", "bare_work_function_eV": 4.93}, "film": {"formula": "SiTe2", "space_group": "P-3m1", "lattice_lengths_A": [3.786, 3.786, 6.783], "face": "(0001)", "cells_in_the_ending": 1, "outer_planes_before_relaxing": "Te, Si at 1.6 Å", "on_the_relaxed_bare_face": "each element's outermost atom lies at a depth of 0.0 Å for Te and 1.6 Å for Si", "note": "The lattice lengths are the unstrained crystal's, and the bare levels the strained film's.", "bare_work_function_eV": 4.93}, "fit": "9 cells of SiTe₂(0001) on 13 of Ta₄AlC₃(0001), with [2-1-10] along [7-5-20], in 109.5 Å² and 158 atoms; the film is strained by −1.0% and −1.0% in the plane and +1.3% along its normal", "values": {"work_of_separation_J_per_m2": 2.65, "shortest_distance_across_A": 2.68, "contact_potential_eV": 0.0}, "standard_errors": {}, "definitions": {"work_of_separation_J_per_m2": "The energy to part the interface into two relaxed slabs, with the film still strained.", "shortest_distance_across_A": "The shortest distance between an atom of the substrate and one of the film.", "contact_potential_eV": "The film's work function less the substrate's, on the bare faces that join."}, "search": ["the learned potential PET-MAD, with D3's dispersion, relaxed 32 placings of 2 pairs of endings, and has a work of separation of 3.05 J/m² for this one", "Ta₄AlC₃ ends, before relaxing and in one cell of its face, in Ta, C at 1.2 Å, Ta at 2.5 Å", "SiTe₂ ends, before relaxing and in one cell of its face, in Te, Si at 1.6 Å"], "other_endings": ["in the same DFT with Ta₄AlC₃ ending in Al, Ta at 2.2 Å, which ranks 0.74 J/m² behind: contact potential +0.51 eV and work of separation 1.94 J/m², with a bare work function of 4.42 eV for Ta₄AlC₃ and Te–Al nearest across (its joined cell's furthest atom, of Te, moved 1.15 Å; less sure, for the start of a reaction or of mixing)"], "bonding": "shortest distance across 2.68 Å (Te–Ta, the film's atom first); contacts within 1.17 times their covalent radii and 0.7 Å of both atoms' shortest: Te–Ta 20.1 per nm² at 2.68–3.37 Å", "structure": {"cell_A": [[-3.118, 10.803, 0.0], [-7.796, -8.102, 0.0], [0.0, 0.0, 36.0]], "symbols": "Al Ta C Ta C Ta C Ta Al Ta C Ta C Ta C Ta Al Ta C Ta C Ta C Ta Al Ta C Ta C Ta C Ta Al Ta C Ta C Ta C Ta Al Ta C Ta C Ta C Ta Al Ta C Ta C Ta C Ta Al Ta C Ta C Ta C Ta Al Ta C Ta C Ta C Ta Al Ta C Ta C Ta C Ta Al Ta C Ta C Ta C Ta Al Ta C Ta C Ta C Ta Al Ta C Ta C Ta C Ta Te Si Te Te Si Te Te Si Te Te Si Te Te Si Te Te Si Te Te Si Te Te Si Te Te Si Te Te Si Te Te Si Te Te Si Te Te Si Te Te Si Te Te Si Te Te Si Te Te Si Te Te Si Te", "substrate_atoms": 104, "positions_from_the_learned_potential_A": [[-4.68, -4.51, 6.57], [-6.24, -5.4, 8.77], [-6.24, -3.6, 9.96], [-4.68, -4.5, 11.24], [-6.24, -5.42, 12.55], [-6.24, -3.6, 13.81], [-4.64, -4.46, 15.08], [-6.21, -5.36, 16.23], [-6.24, -1.8, 6.57], [-7.8, -2.7, 8.77], [-7.8, -0.9, 9.96], [-6.24, -1.8, 11.24], [-7.81, -2.69, 12.55], [-7.85, -0.86, 13.87], [-6.29, -1.78, 15.08], [-7.78, -2.75, 16.23], [-7.8, 0.9, 6.57], [-9.36, 0.0, 8.77], [-9.36, 1.8, 9.96], [-7.8, 0.9, 11.24], [-9.38, 0.01, 12.55], [-9.39, 1.78, 13.94], [-7.82, 0.89, 15.21], [-9.35, -0.06, 16.49], [-3.12, -1.8, 6.57], [-4.68, -2.7, 8.77], [-4.68, -0.9, 9.96], [-3.12, -1.8, 11.24], [-4.66, -2.69, 12.55], [-4.68, -0.87, 13.86], [-3.13, -1.78, 15.18], [-4.73, -2.69, 16.23], [-4.68, 0.9, 6.57], [-6.24, 0.0, 8.77], [-6.24, 1.8, 9.96], [-4.68, 0.9, 11.24], [-6.25, 0.01, 12.56], [-6.25, 1.81, 13.91], [-4.7, 0.94, 15.17], [-6.24, -0.03, 16.32], [-6.24, 3.6, 6.57], [-7.8, 2.7, 8.77], [-7.8, 4.5, 9.96], [-6.24, 3.6, 11.24], [-7.81, 2.69, 12.56], [-7.77, 4.49, 13.86], [-6.2, 3.6, 15.17], [-7.77, 2.71, 16.34], [-1.56, 0.9, 6.57], [-3.12, 0.0, 8.77], [-3.12, 1.8, 9.96], [-1.56, 0.9, 11.24], [-3.1, -0.01, 12.56], [-3.12, 1.79, 13.91], [-1.54, 0.88, 15.21], [-3.15, 0.02, 16.34], [-3.12, 3.6, 6.57], [-4.68, 2.7, 8.77], [-4.68, 4.5, 9.96], [-3.12, 3.6, 11.24], [-4.68, 2.7, 12.57], [-4.66, 4.51, 13.91], [-3.14, 3.57, 15.17], [-4.68, 2.7, 16.52], [-4.68, 6.3, 6.57], [-6.24, 5.41, 8.77], [-6.24, 7.2, 9.96], [-4.68, 6.3, 11.24], [-6.23, 5.41, 12.56], [-6.18, 7.24, 13.87], [-4.67, 6.33, 15.21], [-6.26, 5.42, 16.32], [-9.35, 3.6, 6.57], [-0.0, 0.0, 8.77], [-7.8, -6.3, 9.96], [-9.36, 3.6, 11.24], [-3.12, 10.78, 12.55], [-7.8, -6.37, 13.87], [-9.34, 3.6, 15.18], [-10.87, 2.74, 16.49], [-7.8, -4.51, 6.57], [-1.56, 2.7, 8.77], [-1.56, 4.5, 9.96], [-7.8, -4.5, 11.24], [-1.56, 2.69, 12.56], [-1.58, 4.48, 13.86], [-7.78, -4.56, 15.08], [-1.53, 2.72, 16.32], [-9.35, -1.8, 6.57], [-3.12, 5.41, 8.77], [-3.12, 7.2, 9.96], [-9.36, -1.8, 11.24], [-3.12, 5.42, 12.56], [-3.12, 7.24, 13.94], [-9.37, -1.82, 15.18], [-3.12, 5.37, 16.34], [-3.12, 9.0, 6.57], [-4.68, 8.11, 8.77], [-1.56, -0.9, 9.96], [-3.12, 9.0, 11.24], [-4.66, 8.11, 12.55], [-1.52, -0.92, 13.94], [-3.12, 9.0, 15.31], [-4.74, 8.12, 16.49], [-7.28, -0.02, 29.43], [-9.36, -0.62, 27.8], [-8.84, 1.49, 26.17], [-7.2, -0.08, 22.89], [-9.29, -0.51, 21.34], [-9.13, 1.81, 18.56], [-8.32, 3.58, 29.43], [-10.4, 2.98, 27.8], [-6.77, -5.72, 26.17], [-8.32, 3.49, 22.71], [-10.51, 3.01, 21.35], [-7.49, -5.81, 18.53], [-6.24, -3.62, 29.43], [-8.32, -4.22, 27.8], [-7.8, -2.11, 26.17], [-6.25, -3.61, 22.86], [-8.31, -4.15, 21.32], [-7.53, -1.41, 18.52], [-4.68, 2.68, 29.43], [-6.76, 2.08, 27.8], [-6.25, 4.19, 26.17], [-4.69, 2.7, 22.52], [-6.82, 1.91, 21.19], [-6.37, 3.82, 18.56], [-5.72, 6.28, 29.43], [-7.8, 5.68, 27.8], [-4.17, -3.02, 26.17], [-5.83, 6.26, 22.88], [-7.87, 5.67, 21.32], [-3.7, -3.58, 18.53], [-3.64, -0.92, 29.43], [-5.72, -1.52, 27.8], [-5.21, 0.59, 26.17], [-3.56, -0.85, 22.7], [-5.68, -1.55, 21.32], [-4.8, 0.67, 18.56], [-2.09, 5.38, 29.43], [-4.17, 4.78, 27.8], [-3.65, 6.89, 26.17], [-2.18, 5.44, 22.7], [-4.3, 4.94, 21.19], [-3.24, 7.0, 18.57], [-3.12, 8.98, 29.43], [-5.2, 8.39, 27.8], [-1.57, -0.31, 26.17], [-3.13, 8.99, 22.88], [-5.16, 8.3, 21.34], [-1.68, -0.7, 18.57], [-1.05, 1.78, 29.43], [-3.13, 1.18, 27.8], [-2.61, 3.29, 26.17], [-1.03, 1.9, 22.9], [-2.94, 1.24, 21.19], [-2.87, 3.61, 18.56]], "relaxed_positions_A": [[-4.68, -4.51, 6.57], [-6.24, -5.4, 8.77], [-6.24, -3.6, 9.96], [-4.68, -4.5, 11.24], [-6.24, -5.41, 12.55], [-6.24, -3.6, 13.87], [-4.67, -4.49, 15.15], [-6.25, -5.38, 16.3], [-6.24, -1.8, 6.57], [-7.8, -2.7, 8.77], [-7.8, -0.9, 9.96], [-6.24, -1.8, 11.24], [-7.8, -2.7, 12.55], [-7.81, -0.9, 13.89], [-6.25, -1.8, 15.15], [-7.78, -2.71, 16.31], [-7.8, 0.9, 6.57], [-9.36, 0.0, 8.77], [-9.36, 1.8, 9.96], [-7.8, 0.9, 11.24], [-9.36, 0.0, 12.56], [-9.35, 1.81, 13.91], [-7.81, 0.91, 15.19], [-9.36, -0.02, 16.37], [-3.12, -1.8, 6.57], [-4.68, -2.7, 8.77], [-4.68, -0.9, 9.96], [-3.12, -1.8, 11.24], [-4.67, -2.7, 12.55], [-4.69, -0.91, 13.89], [-3.13, -1.79, 15.2], [-4.7, -2.72, 16.3], [-4.68, 0.9, 6.57], [-6.24, 0.0, 8.77], [-6.24, 1.8, 9.96], [-4.68, 0.9, 11.24], [-6.24, 0.01, 12.57], [-6.24, 1.81, 13.93], [-4.71, 0.91, 15.2], [-6.26, -0.02, 16.34], [-6.24, 3.6, 6.57], [-7.8, 2.7, 8.77], [-7.8, 4.5, 9.96], [-6.24, 3.6, 11.24], [-7.8, 2.7, 12.57], [-7.8, 4.51, 13.89], [-6.22, 3.61, 15.2], [-7.79, 2.71, 16.39], [-1.56, 0.9, 6.57], [-3.12, 0.0, 8.77], [-3.12, 1.8, 9.96], [-1.56, 0.9, 11.24], [-3.12, -0.0, 12.57], [-3.13, 1.79, 13.93], [-1.57, 0.89, 15.19], [-3.13, 0.0, 16.38], [-3.12, 3.6, 6.57], [-4.68, 2.7, 8.77], [-4.68, 4.5, 9.96], [-3.12, 3.6, 11.24], [-4.68, 2.7, 12.58], [-4.66, 4.49, 13.93], [-3.12, 3.57, 15.2], [-4.68, 2.69, 16.55], [-4.68, 6.3, 6.57], [-6.24, 5.41, 8.77], [-6.24, 7.2, 9.96], [-4.68, 6.3, 11.24], [-6.22, 5.4, 12.57], [-6.22, 7.22, 13.9], [-4.67, 6.3, 15.2], [-6.25, 5.42, 16.35], [-9.35, 3.6, 6.57], [-0.0, 0.0, 8.77], [-7.8, -6.3, 9.96], [-9.36, 3.6, 11.24], [-3.12, 10.8, 12.56], [-7.79, -6.32, 13.9], [-9.34, 3.61, 15.2], [-10.91, 2.7, 16.37], [-7.8, -4.51, 6.57], [-1.56, 2.7, 8.77], [-1.56, 4.5, 9.96], [-7.8, -4.5, 11.24], [-1.56, 2.69, 12.57], [-1.54, 4.5, 13.89], [-7.79, -4.51, 15.14], [-1.53, 2.7, 16.34], [-9.35, -1.8, 6.57], [-3.12, 5.41, 8.77], [-3.12, 7.2, 9.96], [-9.36, -1.8, 11.24], [-3.12, 5.4, 12.57], [-3.12, 7.19, 13.91], [-9.36, -1.82, 15.2], [-3.12, 5.37, 16.38], [-3.12, 9.0, 6.57], [-4.68, 8.11, 8.77], [-1.56, -0.9, 9.96], [-3.12, 9.0, 11.24], [-4.67, 8.1, 12.56], [-1.56, -0.9, 13.91], [-3.12, 9.0, 15.21], [-4.68, 8.11, 16.38], [-7.28, -0.06, 28.96], [-9.36, -0.66, 27.33], [-8.84, 1.45, 25.7], [-7.17, -0.17, 22.21], [-9.34, -0.59, 20.78], [-8.97, 1.56, 18.65], [-8.32, 3.54, 28.96], [-10.4, 2.94, 27.33], [-6.76, -5.75, 25.7], [-8.33, 3.43, 22.2], [-10.48, 2.92, 20.81], [-7.08, -5.77, 18.82], [-6.24, -3.66, 28.96], [-8.32, -4.26, 27.33], [-7.8, -2.15, 25.7], [-6.25, -3.65, 22.18], [-8.33, -4.07, 20.62], [-7.69, -1.94, 18.89], [-4.68, 2.64, 28.96], [-6.76, 2.04, 27.33], [-6.24, 4.15, 25.7], [-4.69, 2.65, 22.14], [-6.76, 1.91, 20.69], [-6.35, 3.97, 18.64], [-5.72, 6.24, 28.96], [-7.8, 5.65, 27.33], [-4.16, -3.05, 25.7], [-5.9, 6.21, 22.21], [-7.97, 5.55, 20.61], [-4.04, -3.26, 18.85], [-3.64, -0.96, 28.96], [-5.72, -1.56, 27.33], [-5.2, 0.55, 25.7], [-3.55, -0.89, 22.21], [-5.56, -1.63, 20.61], [-4.99, 0.57, 18.65], [-2.08, 5.34, 28.96], [-4.16, 4.75, 27.33], [-3.64, 6.85, 25.7], [-2.18, 5.41, 22.19], [-4.29, 4.83, 20.69], [-3.49, 6.94, 18.65], [-3.12, 8.94, 28.96], [-5.2, 8.35, 27.33], [-1.56, -0.35, 25.7], [-3.12, 8.94, 22.38], [-5.17, 8.3, 20.79], [-1.59, -0.52, 18.63], [-1.04, 1.74, 28.96], [-3.12, 1.14, 27.33], [-2.6, 3.25, 25.7], [-0.99, 1.91, 22.24], [-3.0, 1.23, 20.71], [-2.75, 3.46, 18.64]], "largest_force_eV_per_A": 0.067}, "run_times": ["structure search with the learned potential PET-MAD and D3 (158 atoms): 242 s on 16 vCPUs (AMD EPYC).", "r²SCAN+rVV10 relaxation of a slab in our DFT code, 6 runs (54 to 158 atoms): 69 to 1,470 s each on 16 vCPUs (Intel Xeon).", "r²SCAN+rVV10 single point of a slab in our DFT code, 5 runs (54 to 158 atoms): 115 to 386 s each on 16 vCPUs (AMD EPYC, Intel Xeon)."]}